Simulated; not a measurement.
{"formula": "LiPN2", "space_group": "I-42d", "property": "relaxed structure and formation energy", "method": {"name": "r²SCAN", "program": "dft", "known_error": "On compounds other than oxides and halides in our tests, it missed measured formation enthalpies by 0.06 eV per atom and volumes by 1.6% on average. Its competing phases and elements may have used any of our builds. Put on one zero, their energies agreed within 0.13 meV per atom in nine of ten, but about one magnetic run in fifty ended in another state."}, "notes": ["A learned potential took the relaxation's first steps, and DFT finished it. No distortion of lower symmetry was looked for, except any that an order of spins or orbitals brings, so the crystal may be unstable against one.", "The hull is built from a list of measured and predicted phases of these elements, in the same method. Most of those were relaxed by a learned potential and then loosely by DFT, which in a few left the potential's cell as it was.", "The formation energy is relative to bcc Li, black P (measured enthalpies usually start from red P or else from white P, which lies higher) and N₂ molecules.", "Our list of phases has no other structure of this formula, so none was compared.", "The gap in r²SCAN is typically 20 to 30% too narrow, by our tests."], "values": {"formation_energy_eV_per_atom": -0.965, "energy_above_hull_meV_per_atom": 0, "cohesive_energy_eV_per_atom": 4.6, "band_gap_eV": 4.35, "gap_is_direct": false, "least_direct_gap_eV": 5.24, "density_g_per_cm3": 2.95, "volume_Å3_per_atom": 9.29, "magnetic_order": "none", "dimensions_of_bonding": 3, "is_polar": false, "nearest_neighbours_Å": {"P–N": 1.64, "Li–N": 2.09}, "neighbours": {"Li": "4 N at 2.09 Å [LiN₄, with angles of 101 and 128°]", "P": "4 N at 1.64 Å", "N": "2 P at 1.64 Å (124° apart) and 2 Li at 2.09 Å"}, "shortest_distances_of_other_pairs_Å": {"Li–Li": 2.9}, "lowest_mixture_of_other_formulas": [{"formula": "LiP4N7", "space_group": "C2/c", "share_of_atoms": 0.5, "formation_energy_eV_per_atom": -0.615, "structure_is_by_analogy": true}, {"formula": "Li5P2N5", "space_group": "Pnma", "share_of_atoms": 0.5, "formation_energy_eV_per_atom": -0.891, "structure_is_from": "the Materials Project"}], "energy_above_that_mixture_meV_per_atom": -212}, "measured": ["Measured at an unlisted temperature: a = 4.575 Å and c = 7.118 Å (Schnick and Lücke, Zeitschrift für anorganische und allgemeine Chemie 588, 19, 1990; COD 1540914). The relaxed volume is 0.2% smaller. In the measured cell, the relaxed fractional coordinates put every atom within 0.01 Å of its measured place.", "Measured: volume 9.31 Å³/atom (diffraction)."], "structure": {"cell": {"a": 4.527, "c": 7.252}, "sites": [["Li", "4a", 0, 0, 0], ["P", "4b", 0, 0, 0.5], ["N", "8d", 0.3314, 0.25, 0.125]], "relaxed_in": "r²SCAN", "before_relaxation": {"source": "a measured one from the Crystallography Open Database", "space_group": "I-42d", "cell": {"a": 4.575, "c": 7.118}, "sites": [["Li", "4a", 0, 0, 0], ["P", "4b", 0, 0, 0.5], ["N", "8d", 0.3301, 0.25, 0.125]]}}, "notes_on_the_results": {"notes": ["Through its 4 N, Li shares corners with 4 Li (Li–N–Li 88°) and 8 P. Through its 4 N, P shares corners with 8 Li and 4 P (P–N–P 124°).", "The relaxed crystal is itself among the listed phases, one from the Materials Project, and the Materials Project or the COD lists a sample in its space group.", "No moments survive from a start with parallel spins.", "The band gap is indirect, from the zone-boundary point k = (0.5, 0, 0.5) to Γ. The least direct gap lies at Γ. Here k is in the reciprocal axes of the conventional cell."]}, "run_times": {"relaxation_and_ground_state": ["r²SCAN single point, 2 runs (8 atoms): 6 s (5×5×5 k-mesh, spin-polarised) and 6 s (8×8×8 k-mesh) on 4 vCPUs (Intel Xeon 6975P-C).", "r²SCAN relaxation (8 atoms, 5×5×5 k-mesh, 5 steps): 4 s on 4 vCPUs (AMD EPYC 9R45).", "r²SCAN single point with band energies, 2 runs (8 atoms, 5×5×5 k-mesh): 8 s (bands at 19 k-points) and 12 s (bands at 94 k-points) on 4 vCPUs (Intel Xeon).", "Together these used 2.4 vCPU-minutes."]}}